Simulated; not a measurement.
{"formula": "MgBeSe2", "space_group": "I-42d", "property": "point defect", "of": {"defect": "N on Se's site"}, "method": {"name": "r²SCAN supercell at one k-point, searched from several starting structures in PBEsol, corrected for its size, and set against HSE06's band edges", "program": "VASP 6.6.1, with our DFT code for the band edges and the permittivity, and pydefect 0.10.1 for the correction", "known_error": "Twenty-four acceptors' levels were 0.26 eV from measured ones on average, and mostly too deep, and localised holes were up to 0.8 eV too deep; formation energies were 0.5 eV off for Schottky and Frenkel pairs, nearly all in halides, and a like calculation of neutral oxygen vacancies was 0.8 eV off."}, "notes": ["Charges from +1 to −1 were calculated, in a supercell of 48 atoms whose images lie 10.4 Å apart. There, at one mean-value k-point, away from Γ, VASP relaxed nine defect structures with PBEsol, and then, with r²SCAN, the best at each charge that the defect held. A relaxation stops, often at its first step in the second functional, once it is predicted to gain under 4 meV more in the first or 8 meV in the second, and that gain is counted. One that runs out of steps may have up to 50 meV left. The size correction (after Kumagai and Oba) uses a static permittivity of 7.5 to 7.7 by axis.", "N₂ is taken as no richer than at 1000 K and 1 bar, and all else is at 0 K.", "The remaining notes are on the crystal's structure and ground state.", "The gap in r²SCAN is typically 20 to 30% too narrow, by our tests."], "caution": "Some of these results are doubtful; see the notes after them.", "values": {"host_band_gap_eV": 3.65, "stable_charges": [0, -1], "further_charges_may_be_stable": true, "transition_levels": [{"charges": "0/-1", "above_valence_band_eV": 0.87, "below_conduction_band_eV": 2.78, "kind": "hole localised at the defect"}], "formation_energy_with_fermi_level_at_valence_band_top_eV": {"+1": 2.96, "0": 2.78, "-1": 3.65}, "formation_energy_with_fermi_level_in_mid_gap_eV": 1.83, "growth_for_these_energies": {"favours_the_defect": "most", "chemical_potentials_from_elements_at_0_K_eV": {"N": -1.03, "Se": -0.53}, "in_equilibrium_with": ["the phases into which the crystal would decompose, in its place", "N₂ gas at 1000 K and 1 bar", "solid BeSe from the Materials Project", "solid Be₃N₂ from the Materials Project"]}, "unpaired_electrons": {"0": 1, "-1": 0}, "capture_of_a_carrier": {"charge_before": 0, "captures": "electron", "zero_phonon_line_eV": 2.78, "relaxation_energy_eV": 0.88, "mean_phonon_energy_meV": 29, "huang_rhys_factor": 30.0, "classical_barrier_to_nonradiative_capture_eV": 1.03, "emission_peak_if_radiative_eV": 1.9, "emission_width_at_300_K_eV": 0.53}}, "structure": {"cell": {"a": 5.644, "c": 10.715}, "sites": [["Mg", "4a", 0, 0, 0], ["Be", "4b", 0, 0, 0.5], ["Se", "8d", 0.2962, 0.25, 0.125]], "relaxed_in": "r²SCAN", "starting_structure": "a calculated one from the Alexandria database"}, "ground_state": {"method": "r²SCAN", "program": "our DFT code", "energy_above_hull_meV_per_atom": 44, "magnetic_order": "none"}, "notes_on_the_results": {"notes": ["Aligned by the mean electrostatic potential, HSE06's valence-band top lies 0.34 eV below r²SCAN's, and its conduction-band bottom 0.06 eV above r²SCAN's, whose gap is 3.26 eV with the supercell's settings. Unless it is said below, a deep level stays put while those edges move, so its depth changes by that edge's shift.", "At the level (0/−1) the hole is localised on a single Se (one with 2 Be and 2 Mg neighbours). Its energy is taken from the orbital that it empties, in the distorted cell with that orbital filled, since r²SCAN would spread it out, and moves with the valence-band top from r²SCAN to HSE06. It isn't known whether the defect can turn positive, since no starting structure put a second hole into the first one's distortion.", "At a charge of −1, it has 2 Be at 1.64 Å and 2 Mg at 2.08 Å, where Se had 2 Be at 2.26 Å and 2 Mg at 2.57 Å. At a charge of 0 the defect has the localised hole. 63% of its orbital is on one Se, with 15% on another Se nearby. The first Se's 2 bonds to Be, of 2.24 to 2.48 Å, change by between −0.01 and +0.98 Å, and its 2 bonds to Mg, of 2.58 Å, change by between −0.02 and +0.03 Å. The Se moves 0.59 Å relative to those neighbours.", "At a charge of +1 it or the atoms near it can rearrange, but the best such structure that was found misses being stable by 0.18 eV where it comes nearest: it has 1 Be at 1.64 Å, 1 Se at 2.00 Å and 2 Mg at 2.15 to 2.19 Å, where Se had 2 Be at 2.26 Å and 2 Mg at 2.57 Å (of which 1 Be is now 4.25 Å away), and lies 1.4 Å off the site.", "These energies put the crystal 44 meV per atom above its competing phases of other formulas, so it is taken as level with them, which narrows the chemical potentials' range or fixes them.", "At a charge of 0 the defect can capture an electron from the conduction-band bottom, which frees 2.78 eV. The atoms then move, by 5.6 amu^½ Å in mass-weighted distance, and give 0.88 eV to phonons, so the emission peaks at 1.90 eV. Of that relaxation, 0.17 eV is the correction for the cell's size, mostly for the ions' polarisation beyond it. The motion and its forces are only those within the cell. By the forces that set off that motion, the phonons' mean energy is 29 meV, and so the Huang–Rhys factor is 30. That makes the band 0.38 eV wide at half its height in the cold, and 0.53 eV at 300 K. The two states' parabolas cross 1.0 eV up, which is the classical barrier to capture without light. Any error in HSE06's gap passes into these energies. Stiff modes rule the phonons' mean energy, so the Huang–Rhys factor is a lower bound. In our tests in GaN, this method's emission peaks were 0.15 to 0.9 eV too low.", "Only the nearest neighbours are listed, so longer bonds may be left out. HSE06 often makes so wide a gap too narrow, by a few tenths of an eV or, in the widest, by over 2 eV, so levels may lie further from one edge or both than is given, and one just inside the true gap may be missed. The edges' error also passes into the formation energies of charged states, and of those with a shallow or localised carrier."]}, "run_times": {"this_property": ["Our DFT code, r²SCAN single point (8 atoms, 75 k-points): 3 s on 4 vCPUs (Intel Xeon 6975P-C).", "Our DFT code, HSE06 single point with band energies (8 atoms, 32 k-points, bands at 1 k-point): 23 s on 16 vCPUs (AMD EPYC).", "Our DFT code, r²SCAN single point with band energies (8 atoms, 5×5×5 k-mesh, bands at 4 k-points): 10 s on 4 vCPUs (AMD EPYC).", "Our DFT code, r²SCAN DFPT Γ-point phonons, permittivity and Born charges with their ground state (8 atoms, 75 k-points, further k-points of its own for the field's response): 20 s on 16 vCPUs (AMD EPYC).", "pydefect, finite-size charge corrections, 17 runs: 2 to 4 s each on 4 vCPUs (AMD EPYC), summing to 53 s.", "Its runs, timed or not, include those on the perfect crystal, and any on an element, but not those behind its hull of competing phases."]}}